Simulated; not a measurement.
{"formula": "SrPt3Rh4O12", "space_group": "Im-3", "property": "Bader charges", "method": {"name": "r²SCAN, with Bader's analysis of the density", "program": "our DFT code", "known_error": "In our tests on over 100 crystals, our DFT code's and VASP's mean charges of an element differed by 0.01 e in the median, and by about 0.3 e at most, in perchlorates, where our DFT code's match a calculation with all the electrons."}, "notes": ["A Bader charge is not an oxidation state: in a salt it's usually smaller, and in an alloy it also counts how the atoms share the space.", "Our own script averages the atoms' charges, and gives any maximum of the density on a bond between two like atoms of a non-metal or metalloid to those atoms.", "Electrons between the atoms, as in an electride, count as an atom's unless the density has a maximum there.", "The values leave out spin–orbit coupling.", "The remaining notes are on the crystal's structure and ground state.", "Without a U, r²SCAN can turn an insulating oxide or halide with moments into a metal.", "r²SCAN can give a metal moments that are too large, or that the real one lacks, and can choose the wrong order."], "values": {"mean_charges_e": {"Sr": 1.64, "Pt": 1.27, "Rh": 1.47, "O": -0.95}, "mean_basin_volumes_Å3": {"Sr": 14.5, "Pt": 14.6, "Rh": 11.2, "O": 9.7}}, "structure": {"cell": {"a": 7.598}, "sites": [["Sr", "2a", 0, 0, 0], ["Pt", "6b", 0, 0.5, 0.5], ["Rh", "8c", 0.25, 0.25, 0.25], ["O", "24g", 0, 0.1736, 0.3096]], "relaxed_in": "r²SCAN", "starting_structure": "a calculated one from the Alexandria database"}, "ground_state": {"method": "r²SCAN", "program": "our DFT code", "energy_above_hull_meV_per_atom": 41, "magnetic_order": "ferromagnetic"}, "run_times": {"this_property": ["Our DFT code, r²SCAN single point with Bader charges (20 atoms, 8×8×8 k-mesh, spin-polarised): 14 s on 16 vCPUs (AMD EPYC)."]}}